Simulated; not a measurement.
{"formula": "Sc2MoNi9", "space_group": "P4/mmm", "property": "optical response and colour of a metal", "method": {"name": "r²SCAN", "program": "dft", "known_error": "In our tests on 21 metals, its reflectance near 633 nm missed the measured one by 4 percentage points in the median, but by 19 to 28 in copper, TiN and AuAl₂, and in an earlier test by 38 in VN."}, "notes": ["The spectrum is that of independent particles, without local fields or spin–orbit coupling. The free electrons' damping isn't calculated, but taken as 0.1 eV. The transitions between bands are smeared by 0.1 eV, and their lifetimes, which would smooth peaks and dips, are left out.", "A reflectance is a flat surface's at normal incidence, and the colour is that of its mirror reflection in daylight. They and ε are means over polarisations. The film is free-standing and has that mean ε, and the sunlight is AM1.5G. The sphere is far smaller than the wavelength, and a value for a range is a mean over photon energy. The dip is the lowest clear local minimum from 390 to 750 nm, and its place is only rough.", "The lowest plasmon is taken as the first energy at which ε₁ rises through zero with an ε₂ under 2, or under 5 if that zero is sharp. The strongest peak of energy loss can lie far higher. Over 8 eV ε₁ often grazes zero, so the plasmon can be many eV wide, and another zero could have counted. Its energy hasn't been tested against measurement."], "structure": {"cell": {"a": 3.637, "c": 10.97}, "sites": [["Sc", "2g", 0, 0, 0.336], ["Mo", "1a", 0, 0, 0], ["Ni", "1c", 0.5, 0.5, 0], ["Ni", "2e", 0, 0.5, 0.5], ["Ni", "2h", 0.5, 0.5, 0.3277], ["Ni", "4i", 0, 0.5, 0.1569]], "relaxed_in": "r²SCAN", "starting_structure": "a calculated one from the Alexandria database"}, "values": {"unscreened_plasma_energy_of_free_electrons_eV": 2.09, "least_unscreened_plasma_energy_over_polarisations_eV": 1.08, "polarisation_of_plasmon_and_onset": "across c", "lowest_plasmon_eV": 14.84, "interband_onset_eV": null, "reflectance_percent": {"450 nm": 63, "550 nm": 67, "633 nm": 61, "650 nm": 61}, "permittivity_at_633_nm": {"ε1": 10, "ε2": 40}, "dip_in_reflectance": {"wavelength_nm": 690, "reflectance_percent": 60}, "interband_ε2": {"0.5 eV": 39, "0.75 eV": 43, "1 eV": 39, "1.25 eV": 45, "1.5 eV": 52, "2 eV": 41, "3 eV": 22, "5 eV": 8.0}, "colour_CIELAB": {"L*": 85, "a*": -3, "b*": 2, "C*": 4}, "sunlight_absorbed_by_an_opaque_piece_percent": 37, "daylight_through_a_10_nm_film_percent": 10, "width_of_hyperbolic_range_eV": 0.0, "absorption_of_a_small_sphere_in_water_um2_per_um3": {"400 to 700 nm": 8.5, "700 to 1350 nm": 2.5}, "mean_interband_ε2_from_800_to_2500_nm": 44}, "ground_state": {"method": "r²SCAN", "program": "dft", "energy_above_hull_meV_per_atom": 27, "magnetic_order": "none"}, "notes_on_the_results": {"notes": ["The free electrons' plasma energy is 2.09 eV (2.4 across c and 1.1 along c). The plasmon is given for light polarised across c, where the crystal conducts best. That polarisation's ε₁ first rises through zero at 0.26 eV, but with an ε₂ of 46 that is too damped to count as a plasmon. The lowest zero that is sharp, or has little loss, is the plasmon at 14.84 eV.", "Up to 8 eV, the mean ε₂ of the transitions between bands has a local peak of 55 at 1.4 eV. For light polarised across c, the ε₂ of the transitions between bands is already over 1 at 0.3 eV, the lowest energy that is looked at, so no onset is given. A clear window, in which it stays under 1 just above the plasmon, is looked for only where the plasmon lies under 5 eV.", "At 633 nm, depending on the polarisation, it reflects 62% across c and 59% along c, a contrast of 3 points.", "The absorption of a small sphere of it in water has no strong, clear peak between 0.5 and 5 eV, but rises to 63 μm² per μm³ by 5 eV. The sphere's plasmon needs ε₁ near −3.5 and a small ε₂.", "From 2.13 eV to 2.25 eV, ε₁ is negative for one polarisation and positive for another. But to count as hyperbolic it has to be larger in size than ε₂ in both, and no such range is 0.05 eV wide. Within that stretch it comes nearest at 2.20 eV, where ε is −5.4 + 42i across c and 5.1 + 45i along c."]}, "run_times": {"this_property": ["r²SCAN single point with independent-particle optics (12 atoms, 392 k-points, 207 bands, k·p interpolation between the k-points): 4.7 min on 4 vCPUs (AMD EPYC)."]}}